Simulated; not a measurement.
{"formula": "Al(OH)3", "space_group": "P2_12_12_1", "property": "dielectric response", "method": {"name": "r²SCAN perturbation theory, at 0 K", "program": "dft"}, "notes": ["Harmonic stretches of bonds to H lie several per cent above the real ones.", "Any group that turns in the real crystal, and would add to the static permittivity, is held here in one orientation.", "The indices and the reflectance, at normal incidence, hold well below the gap and above the vibrations, and the polarisability is by Clausius and Mossotti's relation. A single permittivity is a mean over directions, and the single index and the reflectance follow from the mean electronic permittivity. The principal indices are listed lowest first, and the birefringence is their spread.", "Tensors have x along a and y in the plane of a and b, and a Born tensor is that of the atom at its site's listed position, with a row for each direction of the field. An element's sites are numbered in the structure's order.", "The listed frequencies are harmonic, at Γ and transverse, with each degenerate set given once. Stability away from Γ wasn't calculated.", "The static permittivity is for a cell that keeps its shape, so it leaves out any part from a piezoelectric strain.", "The remaining notes are on the crystal's structure and ground state.", "The gap in r²SCAN is typically 20 to 30% too narrow, by our tests."], "values": {"static_permittivity": 6.48, "electronic_permittivity": 2.7, "ionic_permittivity": 3.78, "refractive_index": 1.64, "principal_refractive_indices": [1.63, 1.647, 1.654], "birefringence": 0.023, "reflectance_below_the_gap": 0.059, "electronic_polarisability_Å3_per_formula_unit": 4.05, "static_permittivity_tensor": [[6.73, 0, 0], [0, 5.89, 0], [0, 0, 6.83]], "electronic_permittivity_tensor": [[2.66, 0, 0], [0, 2.71, 0], [0, 0, 2.74]], "born_charges_e": [{"site": "Al", "mean": 2.96, "tensor": [[3.01, 0.04, -0.02], [-0.03, 2.93, -0.05], [0.02, 0, 2.94]]}, {"site": "O1", "mean": -1.61, "tensor": [[-1.64, 0.13, -0.04], [0.15, -1.61, -0.04], [-0.03, -0.02, -1.58]]}, {"site": "O2", "mean": -1.63, "tensor": [[-1.65, 0.12, 0.04], [0.13, -1.69, 0.03], [0.05, 0.04, -1.55]]}, {"site": "O3", "mean": -1.53, "tensor": [[-1.28, 0.01, -0.01], [0.07, -1.47, -0.04], [-0.01, -0.05, -1.85]]}, {"site": "H1", "mean": 0.55, "tensor": [[0.45, -0.18, 0], [-0.21, 0.73, 0.02], [0, 0.01, 0.46]]}, {"site": "H2", "mean": 0.63, "tensor": [[0.39, -0.04, -0.01], [-0.03, 0.34, 0], [-0.02, -0.01, 1.15]]}, {"site": "H3", "mean": 0.64, "tensor": [[0.72, 0.33, -0.18], [0.33, 0.77, -0.19], [-0.19, -0.2, 0.42]]}], "infrared_active_frequencies_cm-1": [167, 212, 253, 258, 298, 309, 315, 327, 338, 342, 344, 363, 368, 384, 388, 398, 418, 455, 459, 471, 481, 493, 520, 534, 551, 560, 576, 576, 578, 609, 610, 613, 658, 667, 713, 738, 747, 817, 903, 952, 1041, 1133, 1153, 1158, 1176, 1214, 1245, 1262, 1263, 1273, 1277, 3225, 3308, 3312, 3316, 3378, 3386, 3521, 3603, 3603], "permittivity_that_each_adds": [0.04, 0.21, 0.02, 0.0, 0.26, 0.07, 0.01, 0.08, 0.02, 0.0, 0.02, 0.26, 0.28, 0.4, 0.17, 0.01, 0.14, 0.05, 0.0, 0.0, 0.03, 0.35, 0.09, 0.04, 0.03, 0.0, 0.02, 0.03, 0.14, 0.19, 0.0, 0.08, 0.04, 0.08, 0.04, 0.12, 0.0, 0.04, 0.11, 0.02, 0.01, 0.0, 0.04, 0.0, 0.0, 0.01, 0.0, 0.04, 0.01, 0.04, 0.01, 0.04, 0.02, 0.0, 0.02, 0.0, 0.01, 0.02, 0.0, 0.0], "other_optical_frequencies_cm-1": [183, 247, 288, 291, 305, 336, 371, 427, 458, 506, 586, 613, 621, 863, 918, 1157, 1224, 1292, 3226, 3381, 3521], "highest_polar_longitudinal_frequency_cm-1": 3614}, "measured": ["Measured on Al(OH)3 (gibbsite, P21/c): highest zone-centre phonon 3620 cm⁻¹ (powder, infrared spectroscopy).", "Measured on Al(OH)3 (gibbsite, P21/c): refractive index 1.566 (at 589 nm, single listed index).", "Measured on Al(OH)3 (bayerite, P21/c): refractive index 1.583 (at 589 nm, single value).", "Measured on Al(OH)3 (gibbsite, P21/c): refractive index 1.57 (average index).", "Measured on Al(OH)3 (gibbsite, P21/c): size of the birefringence 0.02 (at 589 nm).", "Measured on Al(OH)3 (phase not stated): static permittivity 7.", "Measured on Al(OH)3 (cliachite): static permittivity 8.4."], "structure": {"cell": {"a": 5.055, "b": 5.12, "c": 7.238}, "sites": [["Al", "4a", 0.2477, -0.0002, 0.4995], ["O", "4a", 0.07, 0.3163, 0.4373], ["O", "4a", 0.0826, 0.3194, 0.0569], ["O", "4a", 0.1352, 0.0357, 0.75], ["H", "4a", 0.0362, 0.1987, 0.7531], ["H", "4a", 0.0779, 0.3294, 0.3017], ["H", "4a", 0.2112, 0.4556, 0.0222]], "relaxed_in": "r²SCAN", "starting_structure": "a calculated one from the Materials Project"}, "ground_state": {"method": "r²SCAN", "program": "dft", "energy_above_hull_meV_per_atom": 0, "magnetic_order": "none"}, "notes_on_the_results": {"notes": ["Of the 3.78 that the ions add to the mean permittivity, 0.40 comes from the vibration at 384 cm⁻¹ (kinetic energy 65% O and 26% Al) and 0.35 from that at 493 cm⁻¹ (62% Al and 35% O). The lowest vibration that adds 0.1 or more is at 212 cm⁻¹ (88% O), and adds 0.21. The polar vibrations' mean frequency, weighted by what each adds and taken over inverse squares, is 401 cm⁻¹. That leaves out those under 212 cm⁻¹, which together add only 0.04.", "The lowest optical vibration's kinetic energy is 57% O and 41% Al, and the highest one's 94% H."], "on_the_method": {"known_error": "In our tests against measurements, in r²SCAN, electronic permittivities of main-group and closed-shell compounds were typically 4% too high (65 crystals), and static ones under 20 were 4% off (85, mostly measured at room temperature), but no tested crystal was molecular or hydrogen-bonded."}}, "run_times": {"this_property": ["r²SCAN DFPT Γ-point phonons, permittivity and Born charges with their ground state (28 atoms, 72 k-points, further k-points of its own for the field's response): 46 s on 16 vCPUs (AMD EPYC)."]}}